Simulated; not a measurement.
{"formula": "NaMgScCl6", "space_group": "P-31c", "property": "effective masses", "method": {"name": "r²SCAN+rVV10 without spin–orbit coupling or phonons, as the bare bands' conductivity masses, averaged over each edge's carriers at 300 K", "program": "The DFT code and BoltzTraP2 26.3.1"}, "notes": ["A carrier's mass is the harmonic mean over directions.", "The distance to the next band is the least at one k-point, among the states within 0.1 eV of the edge.", "Values are capped at 50 mₑ. A heavier mass is only rough, and the interpolation's noise can make it far too light.", "Coordinates of k are in the reciprocal axes of the conventional cell.", "The remaining notes are on the crystal's structure and ground state.", "The gap of a halide in r²SCAN+rVV10 is typically 25 to 35% too narrow, by our tests."], "caution": "Some of these results are doubtful; see the notes after them.", "structure": {"cell": {"a": 6.388, "c": 12.036}, "sites": [["Na", "2b", 0, 0, 0], ["Mg", "2c", "1/3", "2/3", 0.25], ["Sc", "2d", "2/3", "1/3", 0.25], ["Cl", "12i", 0.0006, 0.3581, 0.6331]], "relaxed_in": "r²SCAN+rVV10", "starting_structure": "a calculated one from the Alexandria database"}, "values": {"electron_mass_mₑ": 17, "electron_masses_by_direction_mₑ": {"in the ab plane": 12, "along c": "over 50"}, "electron_density_of_states_mass_mₑ": 27, "effective_density_of_conduction_states_at_300_K_per_cm3": 3.6e+21, "conduction_bottom_at": "L", "distance_to_the_next_conduction_band_eV": 0.0, "hole_mass_mₑ": 3.3, "hole_masses_by_direction_mₑ": {"in the ab plane": 17, "along c": 1.3}, "hole_density_of_states_mass_mₑ": 9.0, "effective_density_of_valence_states_at_300_K_per_cm3": 6.8e+20, "valence_top_at": "near k = (0.19, 0, 0)", "distance_to_the_next_valence_band_eV": 0.01}, "ground_state": {"method": "r²SCAN+rVV10", "program": "dft", "energy_above_hull_meV_per_atom": 0, "magnetic_order": "none"}, "notes_on_the_results": {"notes": ["Electrons, whose edge lies at L: 11.5 mₑ in the ab plane and 150 along c, with a harmonic mean of 16.5. Their density-of-states mass, with all bands and valleys, is 27.3 mₑ. Two bands meet at the edge, to within 5 meV.", "HSE06 puts the conduction bottom at H, so the electrons' masses may differ from these."], "on_the_method": {"known_error": "We have no test on bands as narrow as its electrons' and holes', whose masses depend strongly on the functional, and whose real carriers often hop as small polarons."}}, "run_times": {"this_property": ["r²SCAN+rVV10 single point with band energies, 5 runs (18 atoms, 32 k-points): from 6 s (bands at 28 k-points) to 46 s (bands at 320 k-points) on 16 vCPUs, summing to 1.7 min.", "r²SCAN+rVV10 single point with band energies (18 atoms, 32 k-points, bands at 2 k-points): 9 s on 4 vCPUs (AMD EPYC).", "BoltzTraP2, band interpolation and Boltzmann transport (18 atoms, 16 bands, 423 irreducible k-points): 8 s on 4 vCPUs (Intel Xeon).", "Together these used 28 vCPU-minutes."]}}